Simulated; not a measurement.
{"formula": "Y5ScN6", "space_group": "C2/m", "property": "Seebeck coefficient against doping and temperature", "of": {"carriers": "electrons"}, "method": {"name": "Boltzmann equation at a constant relaxation time, on r²SCAN's bands with spin–orbit coupling", "program": "The DFT code and BoltzTraP2 26.3.1", "known_error": "In our tests on 18 doped crystals with gaps under 1 eV in r²SCAN, it missed 76 measured coefficients by 24 μV/K in the median, and nine in ten by under 100."}, "notes": ["BoltzTraP2 interpolated the bands from 541 k-points that symmetry leaves distinct, and misses further points near the edges by about 1 meV.", "The undoped values hang on the gap, and the coefficient above all on the assumption that electrons and holes have the same relaxation time. At 300 K they hold only for a perfect crystal, since a real one's defects can outnumber so few carriers.", "Each mass is that of one parabolic band with as many electrons and the same conductivity or Seebeck coefficient. Those are of the electrons alone, and count the undoped crystal's own among them.", "The values without an axis are for grains of all orientations side by side. In so low a symmetry the axes are the conductivity's principal ones, which are found anew at each doping and temperature.", "While one sign of carrier conducts, the coefficient depends on how the relaxation time changes with energy, and not on its length. The second set of values has scattering in proportion to the density of states, which in doped crystals missed measurements by more, nearly always falling short, and sometimes had the wrong sign.", "The highest power factor is sought among the dopings of 10¹⁷ to 10²¹ per cm³ that give the coefficient the carriers' own sign, and leave the Fermi level within 0.5 eV of the gap.", "Doping only moves the Fermi level in the static crystal's bands, which is crude at 10²¹ per cm³. Phonon drag and polarons are left out, and whether the crystal can be so doped or so heated isn't calculated."], "caution": "Some of these results are doubtful; see the notes after them.", "values": {"net_doping_per_cm3": [1e+18, 1e+19, 1e+20, 1e+21], "seebeck_coefficient_microvolt_per_K": {"300 K": [-439, -246, -89, -21], "600 K": [-470, -334, -154, -43], "900 K": [-195, -330, -200, -64]}, "seebeck_coefficient_with_scattering_by_density_of_states_microvolt_per_K": {"300 K": [-383, -196, -56, -10], "600 K": [-446, -281, -109, -18], "900 K": [-296, -306, -149, -29]}, "seebeck_coefficient_by_axis_microvolt_per_K": {"best conducting": {"300 K": [-437, -244, -88, -23], "600 K": [-470, -333, -154, -46], "900 K": [-200, -331, -201, -69]}, "second": {"300 K": [-437, -244, -88, -23], "600 K": [-470, -333, -154, -44], "900 K": [-198, -330, -199, -63]}, "third": {"300 K": [-444, -250, -90, -18], "600 K": [-469, -336, -156, -39], "900 K": [-188, -330, -202, -60]}}, "conductivity_over_relaxation_time_1e18_per_ohm_m_s": {"300 K": [0.12, 1.2, 11, 83], "600 K": [0.13, 1.1, 11, 82], "900 K": [0.61, 1.2, 10, 80]}, "conductivity_over_relaxation_time_by_axis_1e18_per_ohm_m_s": {"best conducting": {"300 K": [0.12, 1.2, 11, 85], "600 K": [0.13, 1.1, 11, 84], "900 K": [0.61, 1.2, 10, 83]}, "second": {"300 K": [0.12, 1.2, 11, 84], "600 K": [0.13, 1.1, 11, 83], "900 K": [0.61, 1.2, 10, 81]}, "third": {"300 K": [0.11, 1.1, 11, 79], "600 K": [0.13, 1.1, 10, 78], "900 K": [0.6, 1.2, 10, 77]}}, "undoped_seebeck_coefficient_microvolt_per_K": {"300 K": -429, "600 K": -223, "900 K": -151}, "undoped_seebeck_coefficient_with_scattering_by_density_of_states_microvolt_per_K": {"300 K": -639, "600 K": -377, "900 K": -279}, "undoped_seebeck_coefficient_by_axis_microvolt_per_K": {"best conducting": {"300 K": -457, "600 K": -231, "900 K": -155}, "second": {"300 K": -454, "600 K": -230, "900 K": -154}, "third": {"300 K": -374, "600 K": -207, "900 K": -144}}, "undoped_conductivity_over_relaxation_time_1e18_per_ohm_m_s": {"300 K": 0.00011, "600 K": 0.055, "900 K": 0.57}, "undoped_conductivity_over_relaxation_time_by_axis_1e18_per_ohm_m_s": {"best conducting": {"300 K": 0.00011, "600 K": 0.056, "900 K": 0.58}, "second": {"300 K": 0.00011, "600 K": 0.055, "900 K": 0.57}, "third": {"300 K": 0.00011, "600 K": 0.055, "900 K": 0.57}}, "undoped_carriers_of_each_sign_per_cm3": {"300 K": 650000000000000.0, "600 K": 3.4e+17, "900 K": 3.8e+18}, "fermi_level_above_the_conduction_band_bottom_eV": {"300 K": [-0.06, 0.0, 0.11, 0.46], "600 K": [-0.18, -0.07, 0.09, 0.45], "900 K": [-0.22, -0.14, 0.05, 0.44]}, "conductivity_mass_in_electron_masses": {"300 K": [0.23, 0.24, 0.25, 0.34], "600 K": [0.25, 0.25, 0.27, 0.35], "900 K": [0.27, 0.27, 0.28, 0.35]}, "seebeck_mass_in_electron_masses": {"300 K": [0.65, 0.66, 0.67, 0.71], "600 K": [0.67, 0.67, 0.68, 0.72], "900 K": [0.69, 0.69, 0.7, 0.72]}, "highest_power_factor_over_relaxation_time_1e10_W_per_m_K2_s": {"300 K": 9.4, "600 K": 25, "900 K": 45}, "doping_at_that_power_factor_per_cm3": {"300 K": 4e+19, "600 K": 1e+20, "900 K": 2e+20}, "seebeck_coefficient_at_that_power_factor_microvolt_per_K": {"300 K": -135, "600 K": -136, "900 K": -139}, "gap_of_these_bands_eV": 0.52}, "structure": {"cell": {"a": 5.923, "b": 10.26, "c": 5.92, "beta": 109.47}, "sites": [["Y", "2a", 0, 0, 0], ["Y", "4g", 0, 0.335, 0], ["Y", "4h", 0, 0.1669, 0.5], ["Sc", "2d", 0, 0.5, 0.5], ["N", "4i", 0.2568, 0, 0.7452], ["N", "8j", 0.2443, 0.3375, 0.7455]], "relaxed_in": "r²SCAN", "starting_structure": "a calculated one from the Alexandria database"}, "ground_state": {"method": "r²SCAN", "program": "dft", "energy_above_hull_meV_per_atom": 35, "magnetic_order": "none"}, "notes_on_the_results": {"notes": ["The undoped crystal's own electrons and holes change the coefficient by 10 μV/K or more up to 10¹⁸ per cm³ at 600 K and up to 10¹⁹ at 900 K, and the second set's often at heavier doping and lower temperature too. Those values hang on the gap, and on giving electrons and holes the same relaxation time. r²SCAN usually makes a gap too narrow. HSE06 gives these bands a gap of 1.05 eV.", "The bands have a gap of 0.52 eV, against a gap of 0.54 eV without spin–orbit coupling.", "Within 0.3 eV of their bottom, the conduction bands have minima at the zone-boundary point k = (0, 1, 0) (one valley) and at the zone-boundary point k = (0.5, 0.5, −0.5) (2 valleys, 0.01 eV higher). Here k is in the reciprocal axes of the conventional cell. Valleys with a barrier of under 15 meV between them count as one.", "The remaining notes are on the crystal's structure and ground state.", "At its size, the gap in r²SCAN is typically 20 to 40% too narrow, by our tests, and can be under half the real one."]}, "run_times": {"this_property": ["r²SCAN+SOC single point with band energies, 3 runs (12 atoms, 5×5×5 k-mesh): from 19 s (bands at 77 k-points) to 50 s (bands at 258 k-points) on 16 vCPUs (AMD EPYC), summing to 1.9 min.", "BoltzTraP2, band interpolation and Boltzmann transport (12 atoms, 9 bands, 541 irreducible k-points): 7 s on 4 vCPUs (AMD EPYC).", "BoltzTraP2, band interpolation and search for valleys (12 atoms, 9 bands, 541 irreducible k-points): 5 s on 4 vCPUs (AMD EPYC).", "Together these used 30 vCPU-minutes."]}}